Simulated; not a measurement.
{"formula": "SrMg5Sn2", "space_group": "Immm", "property": "optical response and colour of a metal", "method": {"name": "r²SCAN", "program": "dft", "known_error": "In our tests on 21 metals, its reflectance near 633 nm missed the measured one by 4 percentage points in the median, but by 19 to 28 in copper, TiN and AuAl₂, and in an earlier test by 38 in VN."}, "notes": ["The spectrum is that of independent particles, without local fields or spin–orbit coupling. The free electrons' damping isn't calculated, but taken as 0.1 eV. The transitions between bands are smeared by 0.1 eV, and their lifetimes, which would smooth peaks and dips, are left out.", "A reflectance is a flat surface's at normal incidence, and the colour is that of its mirror reflection in daylight. They and ε are means over polarisations. The film is free-standing and has that mean ε, and the sunlight is AM1.5G. The sphere is far smaller than the wavelength, and a value for a range is a mean over photon energy.", "The lowest plasmon is taken as the first energy at which ε₁ rises through zero with an ε₂ under 2, or under 5 if that zero is sharp. The strongest peak of energy loss can lie far higher. Over 8 eV ε₁ often grazes zero, so the plasmon can be many eV wide, and another zero could have counted. Its energy hasn't been tested against measurement."], "structure": {"cell": {"a": 4.53, "b": 8.484, "c": 11.035}, "sites": [["Sr", "2a", 0, 0, 0], ["Mg", "2d", 0.5, 0, 0.5], ["Mg", "8l", 0, 0.181, 0.3557], ["Sn", "4j", 0.5, 0, 0.2384]], "relaxed_in": "r²SCAN", "starting_structure": "a calculated one from the Alexandria database"}, "values": {"unscreened_plasma_energy_of_free_electrons_eV": 2.59, "least_unscreened_plasma_energy_over_polarisations_eV": 2.27, "polarisation_of_plasmon_and_onset": "along c", "lowest_plasmon_eV": 11.7, "interband_onset_eV": null, "reflectance_percent": {"450 nm": 65, "550 nm": 59, "633 nm": 59, "650 nm": 60}, "permittivity_at_633_nm": {"ε1": 5.8, "ε2": 29}, "interband_ε2": {"0.5 eV": 16, "0.75 eV": 22, "1 eV": 25, "1.25 eV": 22, "1.5 eV": 23, "2 eV": 29, "3 eV": 17, "5 eV": 2.9}, "colour_CIELAB": {"L*": 81, "a*": 2, "b*": -5, "C*": 5}, "sunlight_absorbed_by_an_opaque_piece_percent": 43, "daylight_through_a_10_nm_film_percent": 15, "width_of_hyperbolic_range_eV": 0.0, "absorption_of_a_small_sphere_in_water_um2_per_um3": {"400 to 700 nm": 10, "700 to 1350 nm": 3.4}, "mean_interband_ε2_from_800_to_2500_nm": 22}, "ground_state": {"method": "r²SCAN", "program": "dft", "energy_above_hull_meV_per_atom": 47, "magnetic_order": "none"}, "notes_on_the_results": {"notes": ["The free electrons' plasma energy is 2.59 eV (2.3 along a, 2.7 along b and 2.8 along c). The plasmon is given for light polarised along c, where the crystal conducts best. That polarisation's ε₁ first rises through zero at 0.46 eV, but with an ε₂ of 19 that is too damped to count as a plasmon. The lowest zero that is sharp, or has little loss, is the plasmon at 11.70 eV.", "Up to 8 eV, the mean ε₂ of the transitions between bands has local peaks of 27 at 0.9 eV and 33 at 1.8 eV. For light polarised along c, the ε₂ of the transitions between bands is already over 1 at 0.3 eV, the lowest energy that is looked at, so no onset is given. A clear window, in which it stays under 1 just above the plasmon, is looked for only where the plasmon lies under 5 eV.", "At 633 nm, by axis, ε is 21 + 36i along a, 0.57 + 24i along b and −4.2 + 28i along c. Depending on the polarisation, it reflects 58% along a, 56% along b and 62% along c, a contrast of 5 points by the unrounded values.", "The absorption of a small sphere of it in water has no strong, clear peak between 0.5 and 5 eV, but rises to 149 μm² per μm³ by 5 eV. The sphere's plasmon needs ε₁ near −3.5 and a small ε₂.", "From 1.80 eV to 2.12 eV, ε₁ is negative for one polarisation and positive for another, and that is the widest of several such stretches. But to count as hyperbolic it has to be larger in size than ε₂ in both, and no such range is 0.05 eV wide. Within that stretch it comes nearest at 1.96 eV, where ε is 21 + 36i along a, 0.64 + 24i along b and −4.2 + 28i along c."]}, "run_times": {"this_property": ["r²SCAN single point with independent-particle optics (8 atoms, 288 k-points, 144-point k-mesh for the optics, 109 bands, k·p interpolation between the k-points): 84 s on 4 vCPUs (AMD EPYC)."]}}